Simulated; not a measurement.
{"fragment": "N2H4", "formula": "H4N2", "covered_by": "N(CH3)2*, 5 in the cell, or 4.5 a nm²", "face": "Mo(110)", "about": "Part of a network of reactions for the thermal atomic layer deposition of Mo on itself. The slab was cut from the crystal at rev-vdW-DF2's lattice (a = 3.149 Å), and is 6.7 Å thick, with its lowest 50% of atoms held. In rev-vdW-DF2's tests of this slab with Cl, CO and an adatom, a finer k-mesh than the energies' moved an energy of adsorption by up to 0.03 eV (1.5%), a wider cell (where the site was the same) by 0.02 eV (0.8%), and more held layers by 0.02 eV (0.9%), where the percentages are of those energies' mean size. ", "method": "Plane-wave PAW DFT in our DFT code. rev-vdW-DF2 made the structures and vibrations, from starts that learned potentials proposed, and r²SCAN+rVV10, optB88-vdW and RPBE are single points on those structures. optB88-vdW is close kin to rev-vdW-DF2, so their agreement shows little. RPBE has no dispersion, so it binds large fragments too weakly, to the slab and to each other. A star marks what is adsorbed. Energies are electronic, with no zero-point energy unless they say so. PET-MAD ran with D3 dispersion. The slab is Mo64, with its lowest 32 atoms held, in a cell of 1.12 nm² by 25 Å, with a dipole correction. Its k-mesh is 2×2 shifted for structures and 3×3 for energies, which are extrapolated from a Gaussian smearing of 0.2 eV. Each energy had a search for lower electronic states. rev-vdW-DF2's also tested for a magnet, and the other methods have spin only where it found one. In a bond or a structure the slab's atoms are marked (s) and the layer's (l), and z is from the slab's highest atom under the layer alone. Atoms count as bonded within 1.22 times the sum of their covalent radii plus 0.1 Å, and hollows of different stacking aren't told apart. Wavenumbers are with the slab held still, so by the reduced mass the stretch of a bond to one of its atoms is too low, by up to about half where that atom is much the lighter. The layer is held still too, so the stretch of a heavy atom's bond to one of its light atoms can be several times too low. The layer's copies are spectators, and whatever the equation names is added to them. Every structure has that same count, which stay whole on the slab but are arranged anew, and its energy is taken against the layer alone, as its own search arranged it, which needn't be the lowest way. What is added can squeeze the spectators into the rest of a small cell, which can cost more than on a wide face at this coverage. Only a metal atom that is added, bare or in a complex, may bond to spectators, and not if one of its ligands is their like. Any other bond to one counts as another species, and so as another step. Whether such a layer would form, or last at a process's temperature, isn't tested here.", "the_layer_alone_in_rev-vdW-DF2": {"copies_by_their_bonds": {"N to 2 Mo": 3, "H to 1 Mo; N to 2 Mo": 2}}, "known_errors": ["Against 9 binding energies of H, O and small molecules on Ru, Rh and Ir, derived from measurements, the mean absolute error was 0.33 eV (29% of the mean size) in rev-vdW-DF2, 0.49 (43%) in r²SCAN+rVV10, 0.33 (29%) in optB88-vdW and 0.29 (25%) in RPBE. In rev-vdW-DF2, all of them were too strong. RPBE's error is mostly that of NH₃ and two alkanes, which it binds too weakly or not at all. In rev-vdW-DF2, 7 differences between them of over 0.2 eV (0.61 on average) were 25% off, and 100% had the right sign. So rev-vdW-DF2 missed our pass mark (0.2 eV and 25%, with differences under 50% off and 85% right in sign). Trends between faces are barely tested. No measured case had a halogen, a precursor or a large ligand, or was on Mo or a compound.", "That check is of clean faces. Among spectators only two values were checked, water's binding among O on Ru and CO's barrier to burning among O on Rh (with 0.44 of a layer, against the measured 0.5), and the mean absolute error was 0.18 eV (20% of the mean size) in rev-vdW-DF2, 0.33 (37%) in r²SCAN+rVV10, 0.18 (21%) in optB88-vdW and 0.27 (30%) in RPBE. These are too few for a pass.", "A lower arrangement may exist. A fragment that is no step's reactant has seldom had such a start.", "Of 161 random states and tops on covered faces, a search twice as long from another seed found one lower by over 0.1 eV for 29 (18%), by 1.12 eV at most, and only a higher one for 25. It found one for 1 of the 2 that had none.", "In 14 random cases with no spin in the narrower cells, VASP's r²SCAN+rVV10 gave the saddles' heights over their two ends within 0.008 eV of this program's on average (1.0% of their mean size), and 0.04 eV at worst."], "search": "The learned potential PET-MAD relaxed 72 starts, and then 32 changes to the lowest. Some were set aside, as it bonded to a spectator (1 start). Another learned potential relaxed the lowest again. DFT relaxed 3 of the proposed structures.", "reaction": "N2H4(g) → N2H4*", "its_energy_eV": {"covered": {"rev-vdW-DF2": -0.7, "r²SCAN+rVV10": -0.77, "optB88-vdW": -0.81, "RPBE": 0.15, "range": "0.96 eV, 158% of their mean size (0.11 eV without RPBE)", "signs": "differ, but only by RPBE's"}, "clean": {"rev-vdW-DF2": -1.73, "r²SCAN+rVV10": -1.88, "optB88-vdW": -1.71, "RPBE": -0.91}}, "rise_from_the_clean_face_eV": {"rev-vdW-DF2": 1.04, "r²SCAN+rVV10": 1.1, "optB88-vdW": 0.9, "RPBE": 1.06, "range": "0.20 eV, 20% of their mean size (0.20 eV without RPBE)", "signs": "agree"}, "in_rev-vdW-DF2": {"bonded": "N to 1 Mo", "bonded_on_the_clean_face": "N to 1 Mo (×2)", "bonds_to_the_slab_Å": {"N1–Mo(s)": [2.3]}, "own_bonds_Å": {"N1–H2": 1.02, "N1–H3": 1.03, "N1–N4": 1.45, "N4–H5": 1.03, "N4–H6": 1.03}, "bader_charge_e": -0.01, "bader_charges_e": {"N1": -0.74, "H2": 0.37, "H3": 0.35, "N4": -0.67, "H5": 0.32, "H6": 0.35}, "work_function_eV": {"the_layer_alone": 3.07, "with_it": 2.88}, "wavenumbers_cm-1": "102 112 118 181 262 321 472 819 1021 1055 1219 1296 1557 1577 3251 3274 3369 3370", "to_the_nearest_spectators_Å": ["H3–H(l) 2.05", "H2–H(l) 2.18", "H6–H(l) 2.19"], "structure_Å": "N1 0.00 0.00 2.09; H2 0.76 0.65 2.33; H3 -0.89 0.50 2.21; N4 0.11 -1.16 2.95; H5 -0.49 -1.03 3.78; H6 -0.28 -1.93 2.40; Mo(s) 0.06 -0.28 -0.19; H(l) -2.72 1.04 2.96; H(l) 2.81 0.59 3.07; H(l) -1.00 -3.94 2.89"}, "run_times": ["a search for a fragment's layers with the learned potential PET-MAD (136 atoms): 2,316 s on 16 vCPUs (AMD EPYC).", "anneals by molecular dynamics, and relaxations with a learned potential, and not DFT (109 atoms): 113 s on one shared H100.", "relaxations with a learned potential, and not DFT, 2 runs (109 to 115 atoms): 1 to 2 s each on one shared H100.", "rev-vdW-DF2 relaxation of a slab in our DFT code, 8 runs (109 to 115 atoms): 74 to 317 s each on 16 vCPUs (AMD EPYC, Intel Xeon).", "rev-vdW-DF2 single point on a slab in our DFT code, with a search for lower electronic states, 3 runs (109 to 115 atoms): 50 to 480 s each on 16 vCPUs (AMD EPYC, Intel Xeon).", "a search for a fragment's poses with the learned potential PET-MAD (70 atoms): 176 s on 16 vCPUs (AMD EPYC).", "a search for a fragment's poses among spectators with the learned potential PET-MAD (115 atoms): 798 s on 16 vCPUs (Intel Xeon).", "r²SCAN+rVV10 single point on a slab in our DFT code, with a search for lower electronic states, 2 runs (109 to 115 atoms): 133 to 146 s each on 16 vCPUs (AMD EPYC).", "optB88-vdW single point on a slab in our DFT code, with a search for lower electronic states, 2 runs (109 to 115 atoms): 53 to 147 s each on 16 vCPUs (AMD EPYC, Intel Xeon).", "RPBE single point on a slab in our DFT code, with a search for lower electronic states, 2 runs (109 to 115 atoms): 45 to 101 s each on 16 vCPUs (AMD EPYC, Intel Xeon).", "rev-vdW-DF2 force constants of an adsorbate by finite differences in our DFT code (115 atoms): 1,527 s on 16 vCPUs (Intel Xeon)."]}